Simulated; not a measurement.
{"formula": "Sc3PtSi3", "space_group": "Pnma", "property": "Bader charges", "method": {"name": "r²SCAN, with Bader's analysis of the density", "program": "our DFT code", "known_error": "In our tests on over 100 crystals, our DFT code's and VASP's mean charges of an element differed by 0.01 e in the median, and by about 0.3 e at most, in perchlorates, where our DFT code's match a calculation with all the electrons."}, "notes": ["Sites are numbered by element in the order of the structure's list, and are given only where an element's atoms differ by 0.05 e or more.", "A Bader charge is not an oxidation state: in a salt it's usually smaller, and in an alloy it also counts how the atoms share the space.", "Our own script averages the atoms' charges, and gives any maximum of the density on a bond between two like atoms of a non-metal or metalloid to those atoms.", "Electrons between the atoms, as in an electride, count as an atom's unless the density has a maximum there.", "The values leave out spin–orbit coupling."], "caution": "The crystal's structure or ground state is in some doubt; see the notes after the results.", "values": {"mean_charges_e": {"Sc": 1.51, "Pt": -1.96, "Si": -0.86}, "charges_of_unlike_sites_e": {"Sc1": 1.53, "Sc2": 1.47, "Sc3": 1.53, "Si1": -1.35, "Si2": -0.41, "Si3": -0.81}, "mean_basin_volumes_Å3": {"Sc": 11.4, "Pt": 25.8, "Si": 20.1}}, "structure": {"cell": {"a": 11.692, "b": 4.034, "c": 10.21}, "sites": [["Sc", "4c", 0.0213, 0.25, 0.1238], ["Sc", "4c", 0.0992, 0.25, 0.4198], ["Sc", "4c", 0.3009, 0.25, 0.1581], ["Pt", "4c", 0.1787, 0.25, 0.8864], ["Si", "4c", 0.0428, 0.25, 0.6892], ["Si", "4c", 0.3246, 0.25, 0.5162], ["Si", "4c", 0.3441, 0.25, 0.7468]], "relaxed_in": "r²SCAN", "starting_structure": "a calculated one from the Materials Project"}, "ground_state": {"method": "r²SCAN", "program": "our DFT code", "energy_above_hull_meV_per_atom": 0, "magnetic_order": "none"}, "notes_on_the_results": {"notes": ["The remaining notes are on the crystal's structure and ground state.", "Learned potentials relaxed some other structures of this formula and put them higher, and DFT didn't calculate them, so one may still be lower."]}, "run_times": {"this_property": ["Our DFT code, r²SCAN single point with Bader charges (28 atoms, 216 k-points, spin-polarised): 2.3 min on 16 vCPUs (AMD EPYC)."]}}